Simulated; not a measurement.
{"material": "amorphous Al₅₅Si₂₆B₁₉ oxide", "family": "silicate glasses and oxynitrides", "design": {"base": "Al", "second": "Si", "second_percent": 26, "third": "B", "third_percent": 19, "fourth": null, "fourth_percent": 0, "nitrogen": 0}, "nominal_atomic_percent": {"Al": 20.91, "B": 7.22, "O": 61.98, "Si": 9.89}, "method": "The learned potential PET-MAD-S 1.6 cooled 6 melts of about 100 atoms (starting temperature 3900 to 4500 K) at 110 to 120 K/ps, with its pressure corrected to DFT's, to 45% of their starting temperature, and then to 300 K in a few ps. r²SCAN+rVV10 then relaxed each glass's atoms and volume at 0 K. Springs kept the hot anions from pairing. So fast a quench leaves more disorder than a real glass has, and the composition may really crystallise or unmix. VASP then calculated the cells in r²SCAN+rVV10 at one k-point, without spin. A learned potential proposes how the ions follow a strain or a field, and directions in which it slides are pinned. That can leave one cell's modulus a fifth too high. The moduli are Voigt's averages, an upper bound. Neighbours are counted within 1.32 times the cation's usual distance to its three nearest anions, and their means are over the cations. The mean bond length averages each kind of bond's median. The formation energy is from the elements' crystals and molecules, with no correction. The electrons' responses are plain r²SCAN's. The spectrum is of independent electrons on a finer mesh, with the empty bands raised by HSE06's shift. Tauc's line is fitted where α is 30,000 to 200,000 per cm, and no gap is given where it ends well below the cells' lowest transitions. The index is at 633 nm, from ε∞ in a finite field, with that spectrum's dispersion.", "check_against_measurements": {"summary": "Against measurements on dense films and bulk glasses of oxides and oxynitrides, this method's mean error, and its root-mean-square error in a change, were: density 1% low and 5% (45 cases); Young's modulus 18% low and 21% (29 cases); index 1% high and 3% (34 cases); dielectric constant κ 3% low and 37% (76 cases); Tauc gap 13% low and 23% (31 cases, and 1 with no value). Over amorphous materials of all sorts, they were 1% high and 2% for 50 bond lengths, and 1% high and 13% for 53 coordination numbers. No formation energy or thermal conductivity was compared.", "properties": {"density": {"bar": "met", "least_change_taken_as_resolved": "12%"}, "Young's modulus": {"bar": "missed, with an error in a change of 21% (23% among films), against a bar of 11% and 64% for predicting no change", "least_change_taken_as_resolved": "26%"}, "refractive index": {"bar": "missed, with an error in a change of 4.1% among films, against a bar of 3.5% and 19% for predicting no change", "least_change_taken_as_resolved": "7%"}, "dielectric constant κ": {"bar": "missed, with an error in a change of 37% (45% among films), against a bar of 15% and 90% for predicting no change", "least_change_taken_as_resolved": "45%"}, "Tauc gap": {"bar": "missed, with an error in a change of 23%, against a bar of 9% and 39% for predicting no change", "least_change_taken_as_resolved": "26%"}, "mean bond length": {"bar": "missed, with an error in a change of 2.7% among films, against a bar of 2% and 22% for predicting no change", "least_change_taken_as_resolved": "4%"}, "mean coordination number": {"bar": "missed, with an error in a change of 13% (15% among films), against a bar of 10% and 69% for predicting no change", "least_change_taken_as_resolved": "17%"}}}, "density_g_per_cm3": {"mean": 2.644, "standard_error": 0.025, "cells": 6}, "youngs_modulus_gpa": {"mean": 95.044, "standard_error": 4.081, "cells": 6}, "refractive_index": {"mean": 1.578, "standard_error": 0.007, "cells": 4}, "static_dielectric_constant": {"mean": 6.233, "standard_error": 0.176, "cells": 4}, "tauc_gap_ev": {"mean": 6.33, "standard_error": 0.059, "cells": 4}, "mean_coordination": {"mean": 4.11, "standard_error": 0.023, "cells": 6}, "mean_bond_length_angstrom": {"mean": 1.701, "standard_error": 0.003, "cells": 6}, "formation_energy_ev_per_atom": {"mean": -2.989, "standard_error": 0.007, "cells": 6}, "neighbours": {"Al": {"O": {"number": 4.52, "median_distance_angstrom": 1.811}}, "B": {"O": {"number": 3.07, "median_distance_angstrom": 1.375}}, "O": {"Al": {"number": 1.527, "median_distance_angstrom": 1.811}, "B": {"number": 0.357, "median_distance_angstrom": 1.375}, "Si": {"number": 0.638, "median_distance_angstrom": 1.621}}, "Si": {"O": {"number": 4.0, "median_distance_angstrom": 1.621}}}, "spectrum": {"note": "Near and below the gap it includes the defect states that so fast a quench leaves.", "photon_energy_ev": [5.3, 5.8, 6.3, 6.8, 7.3, 7.8, 8.3, 8.8, 9.3], "epsilon_2": [0.0, 0.0, 0.015, 0.049, 0.162, 0.301, 0.467, 0.715, 0.971]}, "notes_on_the_results": {"remarks": ["HSE06's highest filled and lowest empty levels at Γ, which may be a defect's, lie 5.97, 5.95, 6.26, 5.53 eV apart in the cells. It puts the six levels on each side of the gap 1.16 eV further apart, on average, than r²SCAN does.", "Tauc's line is fitted to the cells' mean r²SCAN spectrum of independent electrons, raised by that much, where α is 30,000 to 200,000 cm⁻¹. α first reaches 10,000 cm⁻¹ at 6.85 eV and 100,000 cm⁻¹ at 8.25 eV.", "The cells' own indices are 1.582, 1.564, 1.571, 1.595, and those cells' mean density is 2.653 g/cm³."]}, "run_times": ["melt and quench on the learned potential PET-MAD-S 1.6, 6 runs (97 to 100 atoms): 4,096 to 7,042 s each on 4 vCPUs (AMD EPYC).", "r²SCAN+rVV10 relaxation in VASP, 6 runs (97 to 100 atoms): 176 to 373 s each on 16 vCPUs (AMD EPYC, Intel Xeon).", "r²SCAN response to a field in VASP, 4 runs (97 to 100 atoms): 400 to 639 s each on 16 vCPUs (Intel Xeon).", "r²SCAN+rVV10 force constants in VASP, 4 runs (97 to 100 atoms): 402 to 674 s each on 16 vCPUs (AMD EPYC, Intel Xeon).", "r²SCAN+rVV10 elastic constants in VASP, 6 runs (97 to 100 atoms): 513 to 877 s each on 16 vCPUs (AMD EPYC, Intel Xeon).", "HSE06 levels in VASP, 4 runs (97 to 100 atoms): 79 to 121 s each on 16 vCPUs (AMD EPYC, Intel Xeon).", "r²SCAN optical spectrum in VASP, 4 runs (97 to 100 atoms): 267 to 545 s each on 16 vCPUs (AMD EPYC, Intel Xeon)."]}